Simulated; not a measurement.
{"formula": "MnRh", "space_group": "Pm-3m", "property": "magnetic ground state among collinear orders", "method": {"name": "r²SCAN", "program": "dft", "known_error": "On metals of V to Ni other than oxides and halides in our tests, it told rightly whether a magnet has a net moment or is an antiferromagnet in 82 of 96, made strong magnets' net moments 14% too large on average, and gave moments to 13 of 22 that have no magnetic order."}, "notes": ["The moments are spins alone, and a site's is that within a sphere whose radius is about 0.4 of its atom's shortest bond.", "r²SCAN can give a metal moments that are too large, or that the real one lacks, and can choose the wrong order.", "r²SCAN's large moments on Mn made several metals' volumes over 5% too large in our tests."], "caution": "Some of these results are doubtful; see the notes after them.", "values": {"magnetic_order": "antiferromagnetic", "kind_of_order_is_decided_in_this_method": false, "net_moment_μB_per_formula_unit": 0.0, "site_moments_μB": {"Mn": [3.89, -3.89], "Rh": [0.3, -0.3, 0.0]}, "list_of_orders": [{"order": "parallel spins", "energy_meV_per_magnetic_atom": 0}, {"order": "the ground state's order (spins opposed in half of the Mn–Mn pairs at 3.02 Å)", "energy_meV_per_magnetic_atom": 0.9}, {"order": "spins opposed in 2/3 of the Mn–Mn pairs at 3.02 Å", "energy_meV_per_magnetic_atom": 49}, {"order": "spins opposed in 1/3 of the Mn–Mn pairs at 3.02 Å", "energy_meV_per_magnetic_atom": 126}, {"order": "spins opposed in all of the Mn–Mn pairs at 3.02 Å", "energy_meV_per_magnetic_atom": 127}]}, "structure": {"cell": {"a": 3.034}, "sites": [["Mn", "1a", 0, 0, 0], ["Rh", "1b", 0.5, 0.5, 0.5]], "relaxed_in": "r²SCAN", "starting_structure": "a measured one from the Crystallography Open Database"}, "ground_state": {"method": "r²SCAN", "program": "dft", "energy_above_hull_meV_per_atom": 0}, "notes_on_the_results": {"notes": ["By their coarse meshes of k-points, the list's energies can be several meV off.", "The magnetic order is undecided, since the lowest states are too close to rank with confidence. One of them has a net moment of 4.2 μB per formula unit, and the values are for another. Spins are opposed in half of the Mn–Mn pairs at 3.03 Å and in half at 4.29 Å. The spins form (111) layers 1.8 Å apart, two up and two down.", "This is the lowest state found from six collinear starts. The list's distances and energies, per Mn, are from rougher runs with fewer k-points, on the structure relaxed from parallel spins. With the two compared states relaxed and with the full k-points, this state lies 0.6 meV per Mn below parallel spins."]}}